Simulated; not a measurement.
{"formula": "Cs3PbHg2F9", "space_group": "P-3m1", "property": "spin–orbit splittings at the band edges", "method": {"name": "r²SCAN with spin–orbit coupling", "program": "dft", "known_error": "In our tests on 11 semiconductors with no atom heavier than tellurium, r²SCAN's split-off energies were typically 5% under the measured ones (in Carrier and Wei, arXiv:cond-mat/0403409), while its gaps are usually too narrow, and its spin splittings have had only one test against measurement (Sakano et al., arXiv:1205.3005)."}, "notes": ["The bands, and so the gap, were made self-consistent with spin–orbit coupling, with no atom moved.", "The crystal has an inversion, which with time reversal keeps every level twofold, so no band's spins are split."], "caution": "The crystal's structure or ground state is in some doubt; see the notes after the results.", "values": {"r²SCAN_gap_without_the_coupling_eV": 1.74, "r²SCAN_gap_with_the_coupling_eV": 1.66, "valence_top_at": "H", "conduction_bottom_at": "A", "valence_spin_splitting_meV": 0, "valence_spin_splitting_coefficient_α_eV_Å": 0, "conduction_spin_splitting_meV": 0, "conduction_spin_splitting_coefficient_α_eV_Å": 0}, "structure": {"cell": {"a": 6.591, "c": 8.09}, "sites": [["Cs", "1a", 0, 0, 0], ["Cs", "2d", "1/3", "2/3", 0.3244], ["Pb", "1b", 0, 0, 0.5], ["Hg", "2d", "1/3", "2/3", 0.839], ["F", "3e", 0.5, 0, 0], ["F", "6i", 0.1703, 0.8297, 0.6737]], "relaxed_in": "r²SCAN", "starting_structure": "a calculated one from the Alexandria database"}, "ground_state": {"method": "r²SCAN", "program": "dft", "energy_above_hull_meV_per_atom": 0, "magnetic_order": "none"}, "notes_on_the_results": {"notes": ["Without the coupling, neither edge is a threefold level that lies clear of the other bands, so no split-off energy is given.", "The remaining notes are on the crystal's structure and ground state.", "Spin–orbit coupling narrows the gap in r²SCAN little, if at all. In our tests on such compounds of Pb, Bi or Po, that gap was typically 20 to 30% narrower than HSE06's, which may itself be too wide."]}, "run_times": {"this_property": ["r²SCAN+SOC single point with band energies (15 atoms, 36 k-points, with a search for the band edges over many further k-points): 19 s on 16 vCPUs (Intel Xeon)."]}}